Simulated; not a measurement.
{"formula": "Sc3In2Se6", "space_group": "C2/m", "property": "optical response and colour of a metal", "method": {"name": "r²SCAN+rVV10", "program": "dft", "known_error": "In our tests on 21 metals, its reflectance near 633 nm missed the measured one by 4 percentage points in the median, but by 19 to 28 in copper, TiN and AuAl₂, and in an earlier test by 38 in VN."}, "notes": ["The spectrum is that of independent particles, without local fields or spin–orbit coupling. The free electrons' damping isn't calculated, but taken as 0.1 eV. The transitions between bands are smeared by 0.1 eV, and their lifetimes, which would smooth peaks and dips, are left out.", "A reflectance is a flat surface's at normal incidence, and the colour is that of its mirror reflection in daylight. They and ε are means over polarisations. The film is free-standing and has that mean ε, and the sunlight is AM1.5G. The sphere is far smaller than the wavelength, and a value for a range is a mean over photon energy.", "The lowest plasmon is taken as the first energy at which ε₁ rises through zero with an ε₂ under 2, or under 5 if that zero is sharp. The strongest peak of energy loss can lie far higher. Over 8 eV ε₁ often grazes zero, so the plasmon can be many eV wide, and another zero could have counted. Its energy hasn't been tested against measurement."], "values": {"unscreened_plasma_energy_of_free_electrons_eV": 2.24, "least_unscreened_plasma_energy_over_polarisations_eV": 1.72, "polarisation_of_plasmon_and_onset": "in the direction in which the crystal conducts best", "lowest_plasmon_eV": 10.19, "interband_onset_eV": null, "reflectance_percent": {"450 nm": 39, "550 nm": 33, "633 nm": 31, "650 nm": 31}, "permittivity_at_633_nm": {"ε1": 10, "ε2": 4.4}, "interband_ε2": {"0.5 eV": 4.2, "0.75 eV": 2.0, "1 eV": 0.79, "1.25 eV": 1.4, "1.5 eV": 3.0, "2 eV": 4.3, "3 eV": 14, "5 eV": 10}, "colour_CIELAB": {"L*": 64, "a*": 0, "b*": -8, "C*": 8}, "sunlight_absorbed_by_an_opaque_piece_percent": 68, "daylight_through_a_10_nm_film_percent": 50, "width_of_hyperbolic_range_eV": 0.0, "absorption_of_a_small_sphere_in_water_um2_per_um3": {"400 to 700 nm": 7.0, "700 to 1350 nm": 2.1}, "mean_interband_ε2_from_800_to_2500_nm": 1.9}, "structure": {"cell": {"a": 6.722, "b": 11.636, "c": 7.433, "beta": 107.62}, "sites": [["Sc", "2a", 0, 0, 0], ["Sc", "4g", 0, 0.3322, 0], ["In", "4h", 0, 0.1661, 0.5], ["Se", "4i", 0.2588, 0, 0.7869], ["Se", "8j", 0.2378, 0.168, 0.217]], "relaxed_in": "r²SCAN+rVV10", "starting_structure": "a calculated one from the Alexandria database"}, "ground_state": {"method": "r²SCAN+rVV10", "program": "dft", "energy_above_hull_meV_per_atom": 70, "magnetic_order": "none"}, "notes_on_the_results": {"notes": ["The free electrons' plasma energy is 2.24 eV (2.7 perpendicular to the ab plane, 2.2 along a and 1.7 along b). The plasmon is given for light polarised in the direction in which the crystal conducts best. That polarisation's ε₁ first rises through zero at 0.85 eV, but with an ε₂ of 2.7 that is too damped to count as a plasmon. With such a loss a zero counts only if its width is under a fifth of its energy, and this one's width is 0.18 eV, which depends on the assumed damping. The lowest zero that is sharp, or has little loss, is the plasmon at 10.19 eV.", "Up to 8 eV, the mean ε₂ of the transitions between bands has local peaks of 15 at 3.1 eV and 10 at 4.8 eV. For light polarised in the direction in which the crystal conducts best, the ε₂ of the transitions between bands is already over 1 at 0.3 eV, the lowest energy that is looked at, so no onset is given. But it falls under 1 higher up. Counting only energies below 5 eV, it stays there longest from 0.94 eV, and that stretch ends at 1.16 eV. A clear window, in which it stays under 1 just above the plasmon, is looked for only where the plasmon lies under 5 eV.", "At 633 nm, depending on the polarisation, the reflectance runs from 30 to 33%, a contrast of 3 points.", "Between 0.5 and 5 eV, a small sphere of it in water absorbs with its most prominent peak at 0.63 eV, where its cross-section for each volume is 14 μm² per μm³ and ε is −3.0 + 2.5i for the polarisation that absorbs most. By 5 eV that cross-section has risen further, to 43. The sphere's plasmon needs ε₁ near −3.5 and a small ε₂.", "From 5.05 eV to 5.42 eV, ε₁ is negative for one polarisation and positive for another, and that is the widest of several such stretches. But to count as hyperbolic it has to be larger in size than ε₂ in both, and no such range is 0.05 eV wide. Within that stretch it comes nearest at 5.20 eV, where ε is −0.83 + 11i nearly perpendicular to the ab plane and 1.4 + 8.9i at 9° from a."]}, "run_times": {"this_property": ["r²SCAN+rVV10 single point with independent-particle optics (11 atoms, 240 k-points, 92 empty bands): 30 min on 16 vCPUs (AMD EPYC)."]}}